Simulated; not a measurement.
{"case": "H as an interstitial at the interface of Mo(110) on 4H-SiC(0001)", "method": "The results below are calculated by density functional theory, and not measured. Each follows the name of its functional. The learned potential PET-MAD relaxed 253 starting structures. From its lowest, the roomiest holes, forms found in other regions and displacements of the best, r²SCAN in our DFT code (PAW, 500 eV, Gaussian smearing of 0.1 eV) relaxed 35 to 0.02 eV/Å on a shifted 3×2 k-mesh, and gave the listed sites' values on 6×4. The slab has a dipole correction. Its two ends are held, at the distance that PET-MAD's relaxation or else the clean cell gave, unless r²SCAN's stress across it was over 0.3 GPa and so reset that. HSE06, also in our DFT code, ran on the whole cell at r²SCAN's structures. Its value is its difference from r²SCAN on 3×2, added to r²SCAN's. Taking that on 2×2 instead moves the energies and shifts that are given by up to 0.03 eV. For 4 of HSE06's sites our DFT code warned that a state with a gap or unpaired electrons might lie lower, which wasn't pursued. Band edges are the bulk crystal's in the same functional, placed in the cell by the potential at its atoms. For the lower density, only each region's lowest site, and any undistorted rival of a distorted one, were relaxed again by r²SCAN in a wider cell, with spin where they had it and values on 2×3. The meshes leave a change of under about 0.03 eV between the densities unresolved. A site has spin only where a moment is given. Nothing has spin–orbit coupling.", "check_against_measurements": "Too few measurements were found to check this method on compounds: r²SCAN missed 5 measured shifts of the barrier, all but one by hydrogen at an unknown density, by 0.06 eV (root mean square), against 0.14 eV for guessing no change. At contacts on Si and Ge the same method failed its checks of both segregation energies and shifts. No measurement tested a segregation or partition energy at a contact on a compound, which site is lowest, the barriers themselves, or any value in HSE06 or at the lower density.", "numerical_checks": "In 24 cases at contacts, r²SCAN single points in VASP came within 0.08 eV of our DFT code's for one segregation energy each and any shift, and a finer k-mesh moved those by up to 0.04 eV. A longer search found no lower site for that energy but for a form of Se in Si that only a dense sheet can take. A slab thinner by a fifth moved four dopants' energies at one contact by up to 0.07 eV from the semiconductor's interior and 0.13 eV from the metal's.", "limits": "This is one ordered interface at 0 K, with one dopant atom in each cell. It has no steps, dislocations, vacancies, clusters or second phases, which can dominate a real sample, and nothing tests whether so much of the dopant would dissolve.", "interface": "Calculated figures here are r²SCAN's, unless another method is named. Mo (bcc, space group Im-3m, with a = 3.15 Å before straining) is laid with its (110) face on 4H-SiC(0001), and its [−1 1 1] direction along the semiconductor's [0 1 −1 0]. The semiconductor has r²SCAN's own lattice, and the contact is strained to fit it, by −2.3% along that direction and −0.3% across it. That leaves it under a mean compression of 4.3 GPa, which a relaxed film lacks. That stress raises a dopant's energy inside the contact by about 0.13 eV for each 5 Å³ that it adds, and does the opposite for one that shrinks the crystal. This orientation was picked because it fits a small cell, and needn't be the one in which a real film grows. The 4H-SiC ends in a plane of 10 Si. The next plane has 12 Mo, and the one over it 12 Mo. The bonds from the semiconductor to the contact, up to 1.2 times the sum of the covalent radii, are 22 Si–Mo of 2.55 to 3.16 Å and 2 C–Mo of 2.66 Å. The slab has 23 Å of the semiconductor under 14 Å of the contact. The contact's far face is held on the strained crystal's sites, and is bare. Hydrogen closes every bond of the semiconductor's far face. A thick or doped crystal would screen the semiconductor's polarisation, but this slab doesn't, so an electron's energy falls by 0.025 eV for each Å of depth. The learned potential PET-MAD searched over where the contact begins and how the two lie, with single atoms of Mo added or removed, and r²SCAN relaxed 4 of its lowest structures. The lowest of those was taken. Short anneals with that potential then found no lower arrangement of the same atoms. The search may have missed a lower structure, and kept only abrupt ones, so any mixing or further reaction of the two crystals is left out. The structure wasn't compared with a measured one.", "definitions": "The segregation energy is that of the cell with H on the lowest site found at the interface, less that with it on the lowest found in one side's interior, both as an interstitial. It is negative where the dopant prefers the interface, which reaches from about 2.8 Å under the boundary to 4.6 Å over it. The boundary is the height at which 4H-SiC, below, meets Mo. The energies in sites count from that lowest site at the interface. Every cell is neutral and has one dopant, so in an interior too the dopants form a sheet. Its carriers can pass to the other side, 1 to 2 nm away, so that reference isn't a bulk crystal's at a set Fermi level. The shift is the doped cell's barrier for electrons less the clean cell's, from the electrostatic potential at the deep atoms of each side, so that it includes any band bending in the first 1 to 2 nm. The barrier for holes changes by as much the other way. A barrier lies between the Fermi level and a band edge of bulk 4H-SiC, and is negative where the Fermi level is in that band. H was also tried in place of Mo, with DFT only where the potential put that near the lowest. Sites that replace different atoms are compared at the chemical potentials that the crystals SiC and Mo set. It wasn't tried in place of C or Si, where it may lie lower.", "warnings": ["Inside 4H-SiC the dopant trades some charge with Mo, which lowers that reference by an amount that depends on its depth and density.", "Some of these results are doubtful; see the notes after them."], "dopant_density_in_1e14_per_cm2": 1.22, "segregation_energy_eV": {"from the interior of 4H-SiC": {"r2SCAN": -2.97, "HSE06": -2.96}, "from the interior of Mo": {"r2SCAN": -0.88, "HSE06": -0.9}}, "electron_barrier_shift_eV": {"r2SCAN": 0.02, "HSE06": 0.01}, "lowest_site_at_the_interface": {"relaxed_in": "r2SCAN", "place": "the interface", "sort": "as an interstitial", "height_over_the_boundary_A": 0.3, "neighbours": "3 Mo at 1.88 to 1.98 Å"}, "partition_energy_eV": {"inside Mo less inside 4H-SiC": {"r2SCAN": -2.1, "HSE06": -2.06}}, "barriers_eV": {"r2SCAN": {"clean": {"for electrons": 1.65, "for holes": 0.95}, "doped": {"for electrons": 1.67, "for holes": 0.93}}, "HSE06": {"clean": {"for electrons": 1.95, "for holes": 1.19}, "doped": {"for electrons": 1.96, "for holes": 1.18}}}, "at_a_lower_density_in_r2SCAN": {"dopant_density_in_1e14_per_cm2": 0.61, "segregation_energy_eV": {"from the interior of 4H-SiC": -2.67, "from the interior of Mo": -0.87}, "electron_barrier_shift_eV": 0.01, "neighbours_at_the_interface": "3 Mo at 1.88 to 1.98 Å"}, "sites": [{"relaxed_in": "r2SCAN", "place": "the interior of 4H-SiC", "sort": "as an interstitial", "height_over_the_boundary_A": -9.5, "neighbours": "1 C at 1.11 Å", "counts_as_the_interface": false, "energy_eV": {"r2SCAN": 2.97, "HSE06": 2.96}, "raises_the_upper_ends_levels_against_the_lowers_by_eV": {"r2SCAN": 1.28}}, {"relaxed_in": "r2SCAN", "place": "the interface", "sort": "as an interstitial", "height_over_the_boundary_A": 0.3, "neighbours": "3 Mo at 1.88 to 1.98 Å", "counts_as_the_interface": true, "energy_eV": {"r2SCAN": 0.0, "HSE06": 0.0}, "electron_barrier_shift_eV": {"r2SCAN": 0.02, "HSE06": 0.01}}, {"relaxed_in": "r2SCAN", "place": "the interface", "sort": "as an interstitial", "height_over_the_boundary_A": 0.4, "neighbours": "3 Mo at 1.79 to 2.01 Å", "counts_as_the_interface": true, "energy_eV": {"r2SCAN": 0.15}, "electron_barrier_shift_eV": {"r2SCAN": 0.04}}, {"relaxed_in": "r2SCAN", "place": "the interface", "sort": "as an interstitial", "height_over_the_boundary_A": 0.4, "neighbours": "3 Mo at 1.84 to 1.99 Å", "counts_as_the_interface": true, "energy_eV": {"r2SCAN": 0.13}, "electron_barrier_shift_eV": {"r2SCAN": 0.02}}, {"relaxed_in": "r2SCAN", "place": "the interface", "sort": "as an interstitial", "height_over_the_boundary_A": 0.4, "neighbours": "3 Mo at 1.82 to 1.91 Å", "counts_as_the_interface": true, "energy_eV": {"r2SCAN": 0.03, "HSE06": 0.02}, "electron_barrier_shift_eV": {"r2SCAN": 0.03, "HSE06": 0.02}}, {"relaxed_in": "r2SCAN", "place": "the interior of Mo", "sort": "as an interstitial", "height_over_the_boundary_A": 6.8, "neighbours": "4 Mo at 1.82 to 1.84 Å", "counts_as_the_interface": false, "energy_eV": {"r2SCAN": 0.88, "HSE06": 0.9}}, {"relaxed_in": "r2SCAN", "place": "the interior of Mo", "sort": "as an interstitial", "height_over_the_boundary_A": 7.3, "neighbours": "4 Mo at 1.82 to 1.84 Å", "counts_as_the_interface": false, "energy_eV": {"r2SCAN": 0.89}}], "change_in_an_electrons_potential_energy": {"about": "In r²SCAN, with the dopant on that lowest site: the median over the other atoms in slices of 4 Å, against the deep atoms of 4H-SiC.", "height_over_the_boundary_A": [-25, -22, -18, -14, -10, -6, -2, 2, 7, 10, 14], "eV": [0.0, 0.0, 0.0, 0.0, -0.01, -0.01, -0.02, -0.02, -0.02, -0.02, -0.02]}, "structures": {"about": "Cartesian positions in Å, both relaxed in r²SCAN. The doped one has the lowest site at the interface, and began from PET-MAD's relaxed structure. Atoms count from 1.", "cell": [[-1.5388, 7.9959, 0.0], [-9.2329, -5.3306, 0.0], [0.0, 0.0, 53.2807]], "boundary_z": 32.09, "held_atoms": [1, 2, 9, 10, 17, 18, 25, 26, 33, 34, 41, 42, 49, 50, 57, 58, 65, 66, 73, 74, 81, 82, 83, 84, 85, 86, 87, 88, 89, 90, 249, 250, 253, 254, 257, 258, 261, 262, 265, 266, 269, 270, 273, 274, 277, 278, 281, 282, 285, 286, 289, 290, 293, 294], "clean": ["C -7.697 -2.661 7.580", "Si -9.236 -3.549 8.171", "C -9.239 -3.551 10.056", "Si -1.546 0.891 10.691", "C -1.549 0.890 12.583", "Si -9.243 -3.553 13.210", "C -9.246 -3.554 15.096", "Si -7.708 -2.666 15.730", "C -9.236 0.004 7.580", "Si -1.542 4.447 8.171", "C -1.545 4.445 10.056", "Si -3.084 3.556 10.691", "C -3.088 3.555 12.583", "Si -1.549 4.443 13.210", "C -1.552 4.442 15.096", "Si -9.247 0.000 15.730", "C -4.619 -2.661 7.580", "Si -6.158 -3.549 8.171", "C -6.161 -3.551 10.056", "Si -7.701 -4.439 10.691", "C -7.704 -4.441 12.583", "Si -6.166 -3.553 13.210", "C -6.169 -3.554 15.096", "Si -4.630 -2.666 15.730", "C -6.158 0.004 7.580", "Si -7.697 -0.884 8.171", "C -7.700 -0.885 10.056", "Si -9.240 -1.774 10.691", "C -9.243 -1.775 12.583", "Si -7.704 -0.887 13.210", "C -7.707 -0.889 15.096", "Si -6.169 0.000 15.730", "C -7.697 2.670 7.580", "Si -9.236 1.781 8.171", "C -9.239 1.780 10.056", "Si -1.546 6.222 10.691", "C -1.549 6.220 12.583", "Si -9.243 1.778 13.210", "C -9.246 1.777 15.096", "Si -7.708 2.665 15.730", "C -3.081 0.004 7.580", "Si -4.619 -0.884 8.171", "C -4.623 -0.885 10.056", "Si -6.162 -1.774 10.691", "C -6.165 -1.775 12.583", "Si -4.627 -0.887 13.210", "C -4.630 -0.889 15.096", "Si -3.092 0.000 15.730", "C -4.619 2.670 7.580", "Si -6.158 1.781 8.171", "C -6.161 1.780 10.056", "Si -7.701 0.891 10.691", "C -7.704 0.890 12.583", "Si -6.166 1.778 13.210", "C -6.169 1.777 15.096", "Si -4.630 2.665 15.730", "C -0.003 0.004 7.580", "Si -1.542 -0.884 8.171", "C -1.545 -0.885 10.056", "Si -3.084 -1.774 10.691", "C -3.087 -1.775 12.583", "Si -1.549 -0.887 13.210", "C -1.552 -0.889 15.096", "Si -0.014 0.000 15.730", "C -1.542 2.670 7.580", "Si -3.081 1.781 8.171", "C -3.084 1.780 10.056", "Si -4.623 0.891 10.691", "C -4.626 0.890 12.583", "Si -3.088 1.778 13.210", "C -3.091 1.777 15.096", "Si -1.553 2.665 15.730", "C -3.081 5.335 7.580", "Si -4.619 4.447 8.171", "C -4.623 4.445 10.056", "Si -6.162 3.556 10.691", "C -6.165 3.555 12.583", "Si -4.627 4.443 13.210", "C -4.630 4.442 15.096", "Si -3.092 5.330 15.730", "H -7.697 -2.661 6.480", "H -9.236 0.004 6.480", "H -4.619 -2.661 6.481", "H -6.158 0.004 6.480", "H -7.697 2.670 6.480", "H -3.080 0.004 6.480", "H -4.619 2.670 6.480", "H -0.003 0.004 6.480", "H -1.542 2.670 6.480", "H -3.080 5.335 6.480", "C -7.711 -2.667 17.622", "Si -9.251 -3.556 18.250", "C -9.254 -3.557 20.135", "Si -1.561 0.885 20.770", "C -9.250 -0.002 17.622", "Si -1.556 4.440 18.249", "C -1.559 4.439 20.135", "Si -3.099 3.550 20.769", "C -4.634 -2.667 17.622", "Si -6.173 -3.556 18.250", "C -6.176 -3.557 20.135", "Si -7.716 -4.446 20.770", "C -6.172 -0.002 17.622", "Si -7.712 -0.890 18.249", "C -7.715 -0.892 20.135", "Si -9.254 -1.780 20.770", "C -7.711 2.664 17.622", "Si -9.250 1.775 18.249", "C -9.253 1.774 20.134", "Si -1.559 6.216 20.769", "C -3.095 -0.002 17.622", "Si -4.634 -0.890 18.250", "C -4.637 -0.892 20.135", "Si -6.177 -1.781 20.770", "C -4.633 2.664 17.622", "Si -6.173 1.775 18.249", "C -6.176 1.774 20.135", "Si -7.715 0.885 20.769", "C -0.017 -0.002 17.622", "Si -1.556 -0.890 18.250", "C -1.560 -0.892 20.135", "Si -3.099 -1.781 20.770", "C -1.556 2.664 17.622", "Si -3.095 1.775 18.249", "C -3.098 1.774 20.135", "Si -4.638 0.885 20.770", "C -3.095 5.329 17.622", "Si -4.634 4.440 18.249", "C -4.637 4.439 20.134", "Si -6.176 3.550 20.769", "C -1.564 0.883 22.662", "Si -9.259 -3.559 23.288", "C -9.263 -3.559 25.172", "Si -7.720 -2.673 25.801", "C -7.721 -2.675 27.681", "Si -9.258 -3.560 28.313", "C -9.263 -3.564 30.181", "Si -1.560 0.883 30.873", "C -3.102 3.549 22.661", "Si -1.564 4.438 23.287", "C -1.567 4.437 25.172", "Si -9.267 -0.008 25.813", "C -9.273 -0.010 27.709", "Si -1.568 4.435 28.364", "C -1.568 4.438 30.320", "Si -3.141 3.512 30.870", "C -7.719 -4.448 22.661", "Si -7.719 4.435 23.288", "C -7.721 4.431 25.172", "Si -4.647 -2.672 25.806", "C -4.652 -2.674 27.693", "Si -6.192 -3.564 28.325", "C -6.198 -3.562 30.205", "Si -7.749 -4.442 30.877", "C -9.257 -1.781 22.662", "Si -7.719 -0.892 23.290", "C -7.722 -0.892 25.177", "Si -6.182 0.001 25.811", "C -6.183 0.004 27.707", "Si -7.721 -0.900 28.309", "C -7.716 -0.901 30.167", "Si -9.213 -1.796 30.863", "C -1.562 6.214 22.660", "Si -9.257 1.772 23.290", "C -9.260 1.770 25.178", "Si -7.719 2.654 25.816", "C -7.722 2.649 27.718", "Si -9.276 1.768 28.329", "C -9.276 1.772 30.210", "Si -1.589 6.253 30.908", "C -6.181 -1.783 22.662", "Si -4.643 -0.894 23.288", "C -4.647 -0.894 25.172", "Si -3.104 -0.008 25.801", "C -3.105 -0.010 27.681", "Si -4.642 -0.894 28.313", "C -4.647 -0.899 30.181", "Si -6.177 -1.783 30.873", "C -7.718 0.884 22.661", "Si -6.180 1.773 23.287", "C -6.184 1.772 25.172", "Si -4.651 2.657 25.813", "C -4.656 2.655 27.709", "Si -6.185 1.770 28.364", "C -6.185 1.772 30.320", "Si -7.757 0.847 30.870", "C -3.103 -1.782 22.661", "Si -3.102 7.100 23.288", "C -3.105 7.096 25.172", "Si -0.030 -0.007 25.806", "C -0.036 -0.009 27.693", "Si -1.575 -0.899 28.325", "C -1.582 -0.897 30.205", "Si -3.133 -1.777 30.877", "C -4.641 0.884 22.662", "Si -3.103 1.773 23.290", "C -3.106 1.774 25.177", "Si -1.566 2.666 25.811", "C -1.567 2.669 27.707", "Si -3.105 1.765 28.309", "C -3.099 1.764 30.167", "Si -4.596 0.870 30.863", "C -6.178 3.549 22.660", "Si -4.640 4.437 23.290", "C -4.643 4.435 25.178", "Si -3.103 5.319 25.816", "C -3.106 5.314 27.718", "Si -4.659 4.434 28.329", "C -4.659 4.437 30.210", "Si -6.206 3.588 30.908", "Mo -1.473 4.428 33.018", "Mo -1.602 2.906 35.530", "Mo -1.743 1.329 37.760", "Mo -3.778 3.109 33.326", "Mo -3.942 1.534 35.500", "Mo -4.042 -0.011 37.757", "Mo -1.742 1.329 33.383", "Mo -1.859 -0.240 35.517", "Mo -3.527 6.211 37.760", "Mo -10.429 2.262 33.282", "Mo -1.353 5.985 35.481", "Mo -1.485 4.436 37.748", "Mo -6.089 1.762 33.018", "Mo -6.219 0.240 35.530", "Mo -6.360 -1.336 37.760", "Mo -4.055 0.002 33.299", "Mo -4.163 -1.574 35.537", "Mo -5.831 4.874 37.748", "Mo -3.521 6.271 33.286", "Mo -3.633 4.669 35.456", "Mo -3.793 3.099 37.756", "Mo -8.395 0.443 33.326", "Mo -8.558 -1.131 35.500", "Mo -8.658 -2.676 37.757", "Mo -6.358 -1.336 33.383", "Mo -6.475 -2.906 35.517", "Mo -8.143 3.546 37.760", "Mo -5.970 3.320 35.481", "Mo -6.101 1.771 37.748", "Mo -8.672 -2.663 33.299", "Mo -8.780 -4.239 35.537", "Mo -10.447 2.209 37.748", "Mo -8.138 3.605 33.286", "Mo -8.249 2.004 35.456", "Mo -8.410 0.434 37.756", "Mo -5.813 4.927 33.282", "Mo -1.866 -0.235 40.011", "Mo -3.538 6.211 42.269", "Mo -3.669 4.653 44.526", "Mo -3.797 3.098 46.781", "Mo -4.178 -1.560 40.018", "Mo -5.845 4.876 42.271", "Mo -5.977 3.320 44.526", "Mo -6.105 1.765 46.781", "Mo -3.663 4.655 40.007", "Mo -3.794 3.100 42.270", "Mo -3.925 1.543 44.526", "Mo -4.054 -0.012 46.781", "Mo -1.611 2.878 40.013", "Mo -1.744 1.324 42.272", "Mo -1.874 -0.234 44.526", "Mo -3.541 6.207 46.781", "Mo -6.482 -2.900 40.011", "Mo -8.154 3.546 42.269", "Mo -8.285 1.987 44.526", "Mo -8.414 0.432 46.781", "Mo -5.971 3.323 40.016", "Mo -6.103 1.769 42.268", "Mo -6.234 0.210 44.526", "Mo -6.362 -1.344 46.781", "Mo -3.922 1.549 40.010", "Mo -4.051 -0.012 42.269", "Mo -4.182 -1.566 44.526", "Mo -5.849 4.875 46.781", "Mo -8.795 -4.226 40.018", "Mo -10.461 2.210 42.271", "Mo -1.361 5.985 44.526", "Mo -1.489 4.431 46.781", "Mo -8.280 1.990 40.007", "Mo -8.410 0.434 42.270", "Mo -8.542 -1.122 44.526", "Mo -8.670 -2.677 46.781", "Mo -6.227 0.213 40.013", "Mo -6.360 -1.341 42.272", "Mo -6.490 -2.899 44.526", "Mo -8.157 3.542 46.781", "Mo -1.354 5.988 40.016", "Mo -1.487 4.435 42.268", "Mo -1.617 2.876 44.526", "Mo -1.745 1.321 46.781", "Mo -8.539 -1.116 40.010", "Mo -8.667 -2.677 42.269", "Mo -8.798 -4.232 44.526", "Mo -10.465 2.209 46.781"], "doped": ["C -7.697 -2.661 7.564", "Si -9.236 -3.549 8.154", "C -9.236 -3.552 10.039", "Si -1.542 0.890 10.674", "C -1.542 0.887 12.565", "Si -9.236 -3.555 13.193", "C -9.236 -3.557 15.078", "Si -7.697 -2.669 15.712", "C -9.236 0.004 7.564", "Si -1.542 4.447 8.154", "C -1.542 4.444 10.039", "Si -3.081 3.555 10.674", "C -3.081 3.553 12.565", "Si -1.542 4.441 13.193", "C -1.542 4.439 15.078", "Si -9.236 -0.004 15.712", "C -4.619 -2.661 7.564", "Si -6.158 -3.549 8.154", "C -6.158 -3.552 10.039", "Si -7.697 -4.441 10.674", "C -7.697 -4.443 12.565", "Si -6.158 -3.555 13.193", "C -6.159 -3.557 15.078", "Si -4.620 -2.669 15.712", "C -6.158 0.004 7.564", "Si -7.697 -0.884 8.154", "C -7.697 -0.887 10.039", "Si -9.236 -1.775 10.674", "C -9.236 -1.778 12.565", "Si -7.697 -0.890 13.193", "C -7.697 -0.892 15.078", "Si -6.159 -0.004 15.712", "C -7.697 2.670 7.564", "Si -9.236 1.781 8.154", "C -9.236 1.779 10.039", "Si -1.542 6.221 10.674", "C -1.542 6.218 12.565", "Si -9.236 1.776 13.193", "C -9.236 1.773 15.078", "Si -7.697 2.662 15.712", "C -3.081 0.005 7.564", "Si -4.619 -0.884 8.154", "C -4.619 -0.887 10.039", "Si -6.158 -1.775 10.674", "C -6.158 -1.778 12.565", "Si -4.620 -0.890 13.193", "C -4.620 -0.892 15.078", "Si -3.081 -0.004 15.712", "C -4.619 2.670 7.564", "Si -6.158 1.781 8.154", "C -6.158 1.779 10.039", "Si -7.697 0.890 10.674", "C -7.697 0.888 12.565", "Si -6.159 1.776 13.193", "C -6.159 1.773 15.078", "Si -4.620 2.662 15.712", "C -0.003 0.004 7.564", "Si -1.542 -0.884 8.154", "C -1.542 -0.887 10.039", "Si -3.081 -1.775 10.674", "C -3.081 -1.778 12.565", "Si -1.542 -0.890 13.193", "C -1.542 -0.892 15.078", "Si -0.003 -0.004 15.712", "C -1.542 2.670 7.564", "Si -3.081 1.781 8.154", "C -3.081 1.779 10.039", "Si -4.620 0.890 10.674", "C -4.620 0.887 12.565", "Si -3.081 1.776 13.193", "C -3.081 1.773 15.078", "Si -1.542 2.662 15.712", "C -3.081 5.335 7.564", "Si -4.619 4.447 8.154", "C -4.619 4.444 10.039", "Si -6.158 3.555 10.674", "C -6.158 3.553 12.565", "Si -4.620 4.441 13.193", "C -4.620 4.439 15.078", "Si -3.081 5.327 15.712", "H -7.697 -2.661 6.464", "H -9.236 0.004 6.464", "H -4.619 -2.661 6.464", "H -6.158 0.004 6.464", "H -7.697 2.670 6.464", "H -3.080 0.004 6.464", "H -4.619 2.670 6.464", "H -0.003 0.004 6.464", "H -1.542 2.670 6.464", "H -3.080 5.335 6.464", "C -7.698 -2.671 17.604", "Si -9.236 -3.560 18.231", "C -9.237 -3.562 20.117", "Si -1.543 0.880 20.751", "C -9.236 -0.006 17.603", "Si -1.542 4.436 18.231", "C -1.542 4.434 20.116", "Si -3.081 3.546 20.750", "C -4.620 -2.671 17.604", "Si -6.159 -3.560 18.231", "C -6.159 -3.562 20.116", "Si -7.698 -4.451 20.751", "C -6.159 -0.006 17.604", "Si -7.698 -0.895 18.231", "C -7.698 -0.896 20.116", "Si -9.236 -1.785 20.751", "C -7.698 2.659 17.603", "Si -9.236 1.771 18.231", "C -9.236 1.769 20.115", "Si -1.542 6.211 20.750", "C -3.081 -0.006 17.604", "Si -4.620 -0.895 18.231", "C -4.620 -0.897 20.117", "Si -6.159 -1.785 20.751", "C -4.620 2.659 17.603", "Si -6.159 1.771 18.231", "C -6.159 1.769 20.116", "Si -7.698 0.880 20.750", "C -0.004 -0.006 17.604", "Si -1.542 -0.895 18.231", "C -1.543 -0.897 20.116", "Si -3.082 -1.786 20.751", "C -1.542 2.659 17.603", "Si -3.081 1.771 18.231", "C -3.081 1.769 20.116", "Si -4.620 0.880 20.751", "C -3.081 5.325 17.603", "Si -4.620 4.436 18.231", "C -4.620 4.434 20.116", "Si -6.158 3.546 20.750", "C -1.543 0.878 22.642", "Si -9.238 -3.564 23.269", "C -9.239 -3.564 25.153", "Si -7.694 -2.677 25.779", "C -7.691 -2.677 27.657", "Si -9.225 -3.561 28.286", "C -9.219 -3.556 30.150", "Si -1.510 0.908 30.819", "C -3.081 3.544 22.641", "Si -1.542 4.433 23.268", "C -1.543 4.432 25.153", "Si -9.242 -0.013 25.795", "C -9.244 -0.016 27.692", "Si -1.541 4.431 28.347", "C -1.541 4.434 30.303", "Si -3.114 3.504 30.855", "C -7.698 -4.453 22.642", "Si -7.697 4.429 23.268", "C -7.696 4.426 25.152", "Si -4.622 -2.677 25.785", "C -4.623 -2.679 27.671", "Si -6.162 -3.569 28.303", "C -6.165 -3.567 30.178", "Si -7.711 -4.443 30.858", "C -9.236 -1.786 22.642", "Si -7.698 -0.896 23.271", "C -7.697 -0.895 25.158", "Si -6.157 -0.005 25.793", "C -6.153 -0.002 27.691", "Si -7.691 -0.904 28.293", "C -7.682 -0.904 30.154", "Si -9.180 -1.792 30.850", "C -1.541 6.209 22.641", "Si -9.235 1.766 23.271", "C -9.235 1.764 25.158", "Si -7.695 2.649 25.796", "C -7.695 2.644 27.697", "Si -9.247 1.764 28.311", "C -9.247 1.769 30.192", "Si -1.561 6.250 30.896", "C -6.160 -1.788 22.643", "Si -4.622 -0.898 23.269", "C -4.622 -0.899 25.152", "Si -3.079 -0.013 25.782", "C -3.078 -0.015 27.663", "Si -4.611 -0.901 28.301", "C -4.608 -0.910 30.175", "Si -6.142 -1.794 30.861", "C -7.698 0.879 22.641", "Si -6.159 1.767 23.268", "C -6.160 1.766 25.152", "Si -4.626 2.651 25.791", "C -4.629 2.647 27.685", "Si -6.158 1.765 28.345", "C -6.158 1.767 30.300", "Si -7.731 0.844 30.855", "C -3.082 -1.787 22.642", "Si -3.081 7.095 23.269", "C -3.080 7.091 25.153", "Si -0.005 -0.012 25.786", "C -0.007 -0.012 27.672", "Si -1.546 -0.901 28.306", "C -1.551 -0.893 30.186", "Si -3.090 -1.815 30.839", "C -4.620 0.879 22.642", "Si -3.081 1.768 23.271", "C -3.081 1.768 25.157", "Si -1.542 2.661 25.791", "C -1.540 2.664 27.688", "Si -3.080 1.760 28.290", "C -3.073 1.757 30.152", "Si -4.575 0.863 30.851", "C -6.157 3.544 22.641", "Si -4.619 4.432 23.271", "C -4.618 4.430 25.158", "Si -3.077 5.315 25.796", "C -3.077 5.311 27.697", "Si -4.629 4.424 28.299", "C -4.625 4.418 30.173", "Si -6.176 3.585 30.889", "Mo -1.478 4.407 33.019", "Mo -1.609 2.892 35.519", "Mo -1.754 1.320 37.757", "Mo -3.786 3.106 33.315", "Mo -3.953 1.525 35.490", "Mo -4.052 -0.020 37.757", "Mo -1.727 1.315 33.355", "Mo -1.870 -0.249 35.527", "Mo -3.535 6.200 37.762", "Mo -10.420 2.225 33.287", "Mo -1.363 5.971 35.480", "Mo -1.493 4.429 37.748", "Mo -6.104 1.760 33.014", "Mo -6.240 0.234 35.535", "Mo -6.370 -1.344 37.762", "Mo -4.125 0.011 33.323", "Mo -4.180 -1.586 35.545", "Mo -5.839 4.865 37.747", "Mo -3.543 6.219 33.294", "Mo -3.644 4.657 35.452", "Mo -3.799 3.090 37.759", "Mo -8.401 0.433 33.316", "Mo -8.568 -1.142 35.497", "Mo -8.669 -2.682 37.756", "Mo -6.378 -1.351 33.372", "Mo -6.488 -2.912 35.517", "Mo -8.153 3.538 37.761", "Mo -5.981 3.312 35.478", "Mo -6.109 1.764 37.750", "Mo -8.673 -2.685 33.281", "Mo -8.791 -4.250 35.537", "Mo -10.457 2.203 37.746", "Mo -8.153 3.584 33.284", "Mo -8.260 1.992 35.459", "Mo -8.421 0.427 37.758", "Mo -5.838 4.916 33.271", "Mo -1.872 -0.240 40.012", "Mo -3.542 6.208 42.270", "Mo -3.669 4.653 44.526", "Mo -3.797 3.098 46.781", "Mo -4.185 -1.565 40.019", "Mo -5.847 4.872 42.270", "Mo -5.977 3.320 44.526", "Mo -6.105 1.765 46.781", "Mo -3.669 4.649 40.006", "Mo -3.796 3.097 42.270", "Mo -3.925 1.543 44.526", "Mo -4.054 -0.012 46.781", "Mo -1.615 2.873 40.013", "Mo -1.747 1.322 42.272", "Mo -1.874 -0.234 44.526", "Mo -3.541 6.207 46.781", "Mo -6.489 -2.905 40.012", "Mo -8.158 3.543 42.271", "Mo -8.285 1.987 44.526", "Mo -8.414 0.433 46.781", "Mo -5.978 3.318 40.019", "Mo -6.106 1.767 42.268", "Mo -6.234 0.210 44.526", "Mo -6.362 -1.344 46.781", "Mo -3.928 1.544 40.010", "Mo -4.054 -0.014 42.270", "Mo -4.182 -1.566 44.526", "Mo -5.849 4.875 46.781", "Mo -8.801 -4.231 40.018", "Mo -10.464 2.206 42.271", "Mo -1.361 5.985 44.526", "Mo -1.489 4.431 46.781", "Mo -8.286 1.985 40.008", "Mo -8.413 0.431 42.270", "Mo -8.542 -1.122 44.526", "Mo -8.670 -2.677 46.781", "Mo -6.233 0.208 40.014", "Mo -6.363 -1.344 42.272", "Mo -6.490 -2.899 44.526", "Mo -8.157 3.542 46.781", "Mo -1.361 5.983 40.017", "Mo -1.491 4.431 42.267", "Mo -1.617 2.876 44.526", "Mo -1.745 1.321 46.781", "Mo -8.544 -1.121 40.012", "Mo -8.670 -2.681 42.270", "Mo -8.798 -4.232 44.526", "Mo -10.465 2.209 46.781", "H -2.503 -0.094 32.377"]}, "notes_on_the_results": {"warnings": ["In r²SCAN the fit leaves Mo under a mean pressure of 4.3 GPa, which can move a misfitting dopant's energy there by tenths of an eV from a relaxed film's.", "The clean cell has a built-in field, so its band edges are followed to the boundary, and in r²SCAN its barriers change by 0.02 eV for each Å by which that is placed differently.", "In r²SCAN the segregation energy from 4H-SiC changes by +0.30 eV at the lower density, so the main value isn't a lone dopant's."]}, "run_times": ["r²SCAN relaxation in our DFT code, 40 runs (294 to 295 atoms): 379 to 2,348 s each on 16 vCPUs (AMD EPYC).", "search of the dopant's sites with the learned potential PET-MAD (294 atoms): 1,197 s on 16 vCPUs (Intel Xeon).", "r²SCAN relaxation in our DFT code, 5 runs (295 atoms): 915 to 2,413 s each on 32 vCPUs (AMD EPYC).", "r²SCAN single point in our DFT code, 12 runs (294 to 589 atoms): 441 to 1,240 s each on 32 vCPUs (AMD EPYC).", "HSE06 single point in our DFT code, 5 runs (294 to 295 atoms): 451 to 597 s each on 60 vCPUs (Intel Xeon).", "r²SCAN single point in our DFT code, 10 runs (294 to 295 atoms): 221 to 410 s each on 16 vCPUs (AMD EPYC).", "HSE06 single point in our DFT code, 5 runs (294 to 295 atoms): 381 to 464 s each on 32 vCPUs (AMD EPYC).", "r²SCAN relaxation in our DFT code, 5 runs (588 to 589 atoms): 310 to 3,164 s each on 60 vCPUs (Intel Xeon).", "run in our DFT code that needed a larger machine (588 atoms): 214 s on 32 vCPUs (AMD EPYC).", "r²SCAN single point in our DFT code (588 atoms): 215 s on 60 vCPUs (Intel Xeon).", "r²SCAN band edges of a bulk crystal in our DFT code, 2 runs (8 atoms): 7 s each on 16 vCPUs (AMD EPYC).", "HSE06 band edges of a bulk crystal in our DFT code (8 atoms): 13 s on 16 vCPUs (AMD EPYC)."]}